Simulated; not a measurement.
{"property": "adsorption energy", "adsorbate": "aniline", "adsorbate_name": "aniline", "adsorbate_formula": "C6H7N", "surface": "Ir(111), with a quarter layer of O in fcc hollows (2×2)", "series": ["Adsorption of ammonia and the primary amines, RNH2, on Ir(111), with a quarter layer of O in fcc hollows (2×2), changing the group R", "Adsorption of substituted benzenes on Ir(111), with a quarter layer of O in fcc hollows (2×2), changing the substituent", "Adsorption of aniline on metals with adsorbed O, changing the metal, with its usual cover of O"], "definition": "The energy of the slab with one adsorbate, less those of the relaxed clean slab and the free adsorbate, so that a negative one means binding. It has no zero-point, thermal or spin–orbit term.", "method": "Plane-wave PAW DFT, with a dipole correction and Gaussian smearing of 0.2 eV, extrapolated to none. r²SCAN+rVV10 relaxed the slabs at a cutoff of 570 eV with a shifted 2×2 mesh, and their energies are single points with a shifted 3×3 mesh. rev-vdW-DF2 and vdW-DF2 each relaxed the lowest structure and its references again, with no search of its own (so a looser form may be lower in it) and with the slab scaled to its own lattice, at 510 eV (570 for vdW-DF2). The free adsorbate is in a box, at Γ with 0.01 eV of smearing, relaxed from a conformer that the learned potential OrbMol chose. The DFT code's cutoffs are the middle of a smooth edge, and its single points have its search for lower electronic states. The slab's runs have no spin.", "slab": "The slab was cut from the bulk crystal, with 4 atomic layers. The lowest 2 are held at the bulk's places. Its cell has 64 Ir and 4 O, and one adsorbate on one side, which is 0.98 per nm².", "search": "The learned potential PET-MAD with D3 and another learned potential proposed poses from 240 starts and 64 further moves. DFT took a few steps in 10 trials, and went on to relax 2. The search was for the whole molecule, and didn't look for its reactions, whose products may lie much lower. Starts were put in contact, so a barrier may lie between the gas and a structure here.", "known_errors": "This sort of face wasn't checked against measurements. On others r²SCAN+rVV10 mostly bound small adsorbates too strongly, with mean errors of 23% for atoms, radicals and CO on bare metals, 31% for other molecules there and 41% on bare conducting compounds. Against the RPA on its own structures, on Cu, Ru, Mo and TiN, r²SCAN+rVV10 bound molecules more strongly by 0.42 eV on average (44%, in 38 cases), and atoms and radicals by 0.45 eV (12%, in 17). rev-vdW-DF2 did so by 21% and 13%. In 70 random cases, two searches that were at least as thorough as this one differed by over 0.05 eV in five (by up to 1.2 eV, or about 50%), and in a sixth only one of them found a minimum with the molecule whole. So a lower structure is missed in a few per cent or more. In 25 cases, 1.3 to 2 times the area moved the energy by 0.02 eV on average (1%), and 0.19 at most. On ten metallic faces two more held layers moved CO's and O's energies by 0.06 eV on average (2%), and by 0.13 at most. ", "adsorption_energy_eV": {"r²SCAN+rVV10": -2.12, "rev-vdW-DF2": -1.77, "vdW-DF2": -0.11}, "agreement": "The 3 functionals agree on the sign. They span 2.01 eV, or 95% of r²SCAN+rVV10's value.", "in_r²SCAN+rVV10": {"geometry": {"about": "A bond here is a distance within 0.4 Å of the sum of two covalent radii, or 0.3 Å with H.", "binding": "5 of its C are each bonded to 1 Ir of the surface; 1 of its C is bonded to 1 O of the surface; its N is bonded to 1 Ir of the surface. Within the slab 2 Ir–O bonds opened.", "bonds_to_the_surface": {"adsorbate C (which had bonds to 2 C and 1 H) to surface Ir": {"ang": [2.13], "bond_index_ICOBI": [0.53]}, "adsorbate C (which had bonds to 2 C and 1 H) to surface O (which had bonds to 3 Ir)": {"ang": [1.39], "bond_index_ICOBI": [0.99]}, "adsorbate C (which had bonds to 2 C and 1 H) to surface Ir (which had 1 O among its neighbours)": {"ang": [2.17, 2.17, 2.27], "bond_index_ICOBI": [0.46, 0.44, 0.34]}, "adsorbate N (which had bonds to 1 C and 2 H) to surface Ir (which had 1 O among its neighbours)": {"ang": [2.14], "bond_index_ICOBI": [0.36]}, "adsorbate C (which had bonds to 2 C and 1 N) to surface Ir (which had 1 O among its neighbours)": {"ang": [2.24], "bond_index_ICOBI": [0.33]}}, "height_of_its_lowest_C_over_the_outermost_O_ang": 0.61, "its_most_changed_bonds_free_and_adsorbed_ang": {"C–C": [[1.386, 1.515], [1.39, 1.514], [1.386, 1.471], [1.399, 1.474]], "C–N": [[1.39, 1.436]], "C–H": [[1.084, 1.106], [1.085, 1.092], [1.082, 1.087], [1.085, 1.088]]}, "largest_move_in_the_slab_but_for_H_ang": {"O": 1.85}, "shortest_distance_to_its_periodic_images_ang": 5.49}, "parts_of_the_energy_eV": {"straining_the_slab": 2.69, "straining_the_adsorbate": 3.31, "between_its_periodic_images_without_the_slab": 0.01, "joining_the_two_in_those_shapes": -8.13}, "rVV10's_term_within_the_whole_eV": -0.91, "bader_charges_e": {"net_on_the_adsorbate's_atoms": 0.62, "at_its_closest_bonds_before_and_after": {"surface Ir": [-0.06, 0.06], "surface O (which had bonds to 3 Ir)": [-0.83, -1.01], "adsorbate N (which had bonds to 1 C and 2 H)": [-1.15, -1.07], "adsorbate C (which had bonds to 2 C and 1 N)": [0.42, 0.25]}}, "dipole_of_the_free_adsorbate_debye": 1.7, "work_function_clean_and_covered_eV": [5.76, 4.12], "d_band_centre_of_the_clean_site_from_the_fermi_level_eV": {"Ir": -2.27}, "other_relaxed_structures": [{"binding": "Its N is bonded to 1 Ir of the surface. It donates 1 hydrogen bond.", "closest_bonds": ["adsorbate N (which had bonds to 1 C and 2 H) to surface Ir, 2.18 Å"], "energy_from_the_same_zero_eV": -1.88}], "structure": {"about": "In Å, from the slab's nearest atom, with z along the outward normal.", "cell_ang": [[10.844, 0.0, 0.0], [-5.422, 9.391, 0.0], [0.0, 0.0, 29.0]], "adsorbate": ["N 4.85 0.09 0.17", "C 3.60 -0.61 0.10", "C 2.38 0.11 0.23", "C 1.10 -0.61 0.59", "C 1.17 -2.09 0.25", "C 2.41 -2.77 0.15", "C 3.70 -2.08 0.06", "H 5.58 -0.42 0.66", "H 4.76 1.04 0.51", "H 2.43 1.14 0.58", "H 0.95 -0.53 1.68", "H 0.31 -2.66 0.60", "H 2.45 -3.82 0.40", "H 4.50 -2.51 0.66"], "nearest_atoms_of_the_slab": ["O 0.00 0.00 0.00", "O 7.00 -0.91 -0.79", "Ir 4.15 -2.39 -2.01", "Ir 5.49 0.05 -1.87", "Ir 1.43 -2.43 -1.88", "Ir 2.78 -0.01 -1.90", "Ir 2.79 -4.77 -2.04", "O 4.20 -5.53 -0.72", "Ir 0.08 -0.03 -2.01", "Ir 4.16 2.34 -2.03", "Ir 1.45 2.31 -2.07", "Ir -1.25 -2.40 -2.06", "O 4.15 3.89 -0.69", "Ir 0.12 -4.75 -2.00", "Ir 6.88 2.32 -2.06", "Ir 6.90 -2.51 -1.98", "Ir 5.56 -4.72 -1.99", "Ir 8.30 0.00 -2.01"]}}, "as_the_other_functionals_relaxed_it": {"rev-vdW-DF2": {"lattice_longer_by_percent": 0.6, "bond_from_its_C_to_Ir_ang": 2.15}, "vdW-DF2": {"lattice_longer_by_percent": 4.0, "binding": "1 of its C is bonded to 1 O of the surface; 4 of its C are each bonded to 1 Ir of the surface. It donates 1 hydrogen bond. Within the slab 2 Ir–O bonds opened.", "bond_from_its_C_to_O_ang": 1.42}}, "orbital_levels_from_the_vacuum_eV": {"about": "An empty level within 1.2 eV of the vacuum is left out.", "r²SCAN+rVV10": {"free_adsorbate": {"highest_filled": -5.13}}}, "runs_below": "They are those on the slab with its adsorbate, and any that ran out of memory. The references' had like inputs, and are left out with their warnings. The first steps were stopped after six on purpose, which the DFT code can call a failure.", "run_times": ["relaxations with a learned potential, and not DFT (82 atoms): 22 s on one shared H100.", "search for poses with the learned potential PET-MAD-S 1.6.0 and D3 (82 atoms): 1,115 s on 16 vCPUs (AMD EPYC).", "r²SCAN+rVV10 first steps from several poses in the DFT code, 3 runs (82 atoms): 822 to 1,563 s each on 8 vCPUs (AMD EPYC, Intel Xeon).", "r²SCAN+rVV10 relaxation, 2 runs (82 atoms): 107 to 118 s each on 8 vCPUs (AMD EPYC).", "r²SCAN+rVV10 single point, 2 runs (82 atoms): 396 to 750 s each on 8 vCPUs (AMD EPYC).", "rev-vdW-DF2 relaxation (82 atoms): 338 s on 8 vCPUs (Intel Xeon).", "rev-vdW-DF2 single point (82 atoms): 230 s on 8 vCPUs (Intel Xeon).", "vdW-DF2 relaxation (82 atoms): 534 s on 8 vCPUs (Intel Xeon).", "vdW-DF2 single point (82 atoms): 59 s on 16 vCPUs (AMD EPYC)."]}